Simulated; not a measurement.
{"formula": "Tl2NpTa3O12", "space_group": "R-3m", "property": "refractive index and optical absorption", "method": {"name": "r²SCAN with spin–orbit coupling, by independent particles, with the shift that would give HSE06's gap without the coupling, and without excitons, local fields or phonons", "program": "dft", "known_error": "In our tests it missed 15 measured gaps of compounds of Tl, Pb or Bi by 0.4 eV on average, mostly too low, and eight refractive indices were 4% too high."}, "notes": ["Each transition is smeared by 0.1 eV, which limits how well an onset is placed.", "The remaining notes are on the crystal's structure and ground state.", "Where empty 5f levels set the gap, that in r²SCAN can be far narrower than a hybrid functional's, and we haven't tested it against measurement.", "With spin–orbit coupling a gap in r²SCAN is usually too narrow, so it needn't be nearer the real one than the gap without."], "caution": "Some of these results are doubtful; see the notes after them.", "structure": {"cell": {"a": 7.379, "c": 18.807}, "sites": [["Tl", "6c", 0, 0, 0.4054], ["Np", "3a", 0, 0, 0], ["Ta", "9d", 0.5, 0, 0.5], ["O", "18h", 0.1267, 0.8733, 0.1853], ["O", "18h", 0.1266, 0.8734, 0.937]], "relaxed_in": "r²SCAN", "starting_structure": "a calculated one from the Alexandria database"}, "values": {"refractive_index_at_long_wavelengths": 2.15, "electronic_permittivity": 4.64, "refractive_index_at_589_nm": 2.26, "refractive_index_at_589_nm_by_polarisation": {"across c": 2.24, "along c": 2.28}, "birefringence_at_long_wavelengths": 0.016, "birefringence_at_589_nm": 0.035, "abbe_number": null, "onset_of_direct_absorption_at_1_per_μm_eV": 2.67, "onset_above_band_gap_eV": 0.36, "onset_of_direct_absorption_at_10_per_μm_eV": 3.87, "direct_absorption_at_589_nm_per_μm": 0, "efficiency_of_an_ideal_solar_cell_0.5_μm_thick_by_direct_absorption_percent": 9.2}, "ground_state": {"method": "r²SCAN", "program": "dft", "energy_above_hull_meV_per_atom": 70, "magnetic_order": "none"}, "notes_on_the_results": {"notes": ["Every transition is moved up by 1.57 eV, which without the coupling would make the least direct gap 2.47 eV, as in HSE06. The coupling narrows r²SCAN's least direct gap by 0.15 eV, to 0.76 eV, which the shift makes 2.32 eV. It narrows r²SCAN's band gap by 0.15 eV, and the same change turns the 2.47 eV in HSE06 into 2.31 eV.", "Direct absorption that is under 1 per μm, but can still matter in a thick piece, begins at the least direct gap of 2.32 eV.", "Some polarisation reaches 1 per μm at 2.62 eV, and at 2.70 eV all of them do, a spread of 0.09 eV. By axis, it is first reached at 2.70 eV across c and 2.62 eV along c.", "Up to 9 eV, the mean ε₂, smoothed by 0.1 eV, has peaks of 3.3 at 4.3 eV and 7.6 at 7.2 eV.", "The mean index rises by 0.1024 from 656 to 486 nm, for an Abbe number of 12.3, which doesn't count, since the crystal absorbs at or near those wavelengths.", "Sunlight (AM1.5G) offers 8.7 mA/cm² above the band gap of 2.31 eV, of which a film 500 nm thick on a mirror, with no reflection at its front, absorbs 5.0. With only the radiative loss of a perfect absorber with that gap, a film's efficiency would be 9.2%. That is as uncertain as the absorption near the edge.", "Without the coupling, by the same functional and shift, absorption would reach 1 per μm at 3.43 eV, which is 0.96 eV above its band gap of 2.47 eV; the index at 589 nm would be 2.24; a film's efficiency would be 2.4%.", "With an empty 5f shell, the real absorption can begin far under HSE06's gap. UO₃'s begins about 1 eV under it (Wei et al., Chem. Sci. 16, 6744, 2025), and uranyl salts absorb from 2.5 eV (Skrodzki et al., Sci. Rep. 8, 11629, 2018), though our HSE06 gives UO₂F₂ a gap of 5.0 eV. The shift exceeds the unshifted direct gap with the coupling, so the strength of the absorption near the edge is uncertain. r²SCAN misplaces the f levels of Np, so the transitions from or to them are unreliable.", "HSE06's own gap with the coupling is 2.17 eV, where this spectrum takes 2.31."]}, "run_times": {"this_property": ["r²SCAN single point, 2 runs (18 atoms): 16 s (3×3×3 k-mesh) and 33 s (5×5×5 k-mesh) on 4 vCPUs (Intel Xeon).", "HSE06 single point with band energies (18 atoms, 4×4×4 k-mesh, bands at 1 k-point): 1.8 min on 16 vCPUs (Intel Xeon).", "r²SCAN+SOC single point with band energies (18 atoms, 4×4×4 k-mesh, with a search for the band edges over many further k-points): 2.9 min on 16 vCPUs (Intel Xeon).", "r²SCAN+SOC ground state and band symmetries (18 atoms, 4×4×4 k-mesh): 81 s on 16 vCPUs (Intel Xeon).", "r²SCAN+SOC single point with independent-particle optics (18 atoms, 5×5×5 k-mesh, 15×15×15 k-mesh for the optics, 176 empty bands): 43 min on 32 vCPUs (Intel Xeon).", "r²SCAN single point with independent-particle optics (18 atoms, 5×5×5 k-mesh, 15×15×15 k-mesh for the optics, 88 empty bands): 93 s on 16 vCPUs (AMD EPYC).", "r²SCAN single point with independent-particle optics (18 atoms, 5×5×5 k-mesh, 88 empty bands, k·p interpolation between the k-points): 34 min on 4 vCPUs (Intel Xeon).", "Together these used 28 vCPU-hours."]}}